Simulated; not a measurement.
{"step": "Si3H8* → SiH3SiH2SiH2* + H*", "face": "CoSi₂(110)", "about": "Part of a network of reactions for the thermal atomic layer deposition of CoSi2 on itself. The slab was cut from the crystal at rev-vdW-DF2's lattice (a = 5.349 Å), and is 7.6 Å thick, with its lowest 60% of atoms held and Co and Si outermost. In rev-vdW-DF2 its surface energy is 16% above that of the lowest face that was tried, (111), at chemical potentials midway between those of the film's equilibria with its two neighbouring solids. In rev-vdW-DF2's tests of this slab with Cl, CO and an adatom, a finer k-mesh than the energies' moved an energy of adsorption by up to 0.03 eV (1.8%), a wider cell (where the site was the same) by 0.02 eV (1.3%), and more held layers by 0.03 eV (1.8%), where the percentages are of those energies' mean size.", "method": "Plane-wave PAW DFT in our DFT code. rev-vdW-DF2 made the structures and vibrations, from starts that learned potentials proposed, and r²SCAN+rVV10, optB88-vdW and RPBE are single points on those structures. optB88-vdW is close kin to rev-vdW-DF2, so their agreement shows little, and RPBE has no dispersion, so it binds large fragments too weakly. A star marks what is adsorbed. Each fragment is alone in its cell on a clean face, where a film that grows is crowded and rough. Energies are electronic, with no zero-point energy unless they say so. The slab is Co30Si60, with its lowest 54 atoms held, in a cell of 1.21 nm² by 27.5 Å, with a dipole correction. Its k-mesh is 2×2 shifted for structures and 3×3 shifted for energies, which are extrapolated from a Gaussian smearing of 0.2 eV. Each energy had a search for lower electronic states. rev-vdW-DF2's also tested for a magnet, and the other methods have spin only where it found one. Wavenumbers are with the slab held still, so by the reduced mass the stretch of a bond to one of its atoms is too low, by up to about half where that atom is much the lighter. Reactants and products are each at their lowest found, and apart, from runs that aren't among those timed here. For a metal complex that any cycle doses, a whole silane, H2, O2, O3 and N2O, that is only among the forms in which it lands from the gas. Free molecules and solids were relaxed in rev-vdW-DF2 too, in cells and meshes of their own, and each method has one cutoff for them and the slab. Atoms count as bonded within 1.22 times the sum of their covalent radii plus 0.1 Å, and hollows of different stacking aren't told apart.", "search": "The learned potential PET-MAD began 18 scans and 40 guesses with the bonds half made, and refined the lowest. Another learned potential climbed from 32 copies of the lowest tops. DFT tried 3 of the lowest paths, and a lower one may exist. Moves between sites and conformers are taken to be faster than the step. One calculator jumped between all these structures, which is the likely cause of any warning on its trajectory's energy.", "known_errors": ["Against 15 barriers of small molecules on Ru, Rh, Ir and NiAl, derived from measurements (three are those of functionals that match molecular beams, one of them RPBE), the mean absolute error was 0.41 eV (46% of the mean size) in rev-vdW-DF2, 0.50 (55%) in r²SCAN+rVV10, 0.35 (39%) in optB88-vdW and 0.16 (18%) in RPBE. On average rev-vdW-DF2 put the 7 from the gas 0.56 eV (77%) too low, the 5 splittings on the surface 0.29 eV (31%) too low and the 3 recombinations 0.28 eV (22%) too high. In rev-vdW-DF2, 29 differences between them of over 0.2 eV (0.87 on average) were 58% off, and 86% had the right sign. So rev-vdW-DF2 missed our pass mark (0.2 eV and 25%, with differences under 50% off and 85% right in sign). RPBE met it. Trends between faces are barely tested. No measured case had a halogen, a precursor or a large ligand, or was on Mo or a silicide.", "A random 162 steps were searched again on PET-MAD alone, about three times as hard and from another seed. In rev-vdW-DF2 its top was over 0.1 eV lower (about 14% of a typical barrier) in 24, and that much higher in 11. Only 10 of the lower ones were converged saddles that lead to the products, and those were at most 0.5 eV lower.", "As a test of the program alone, VASP made r²SCAN+rVV10 single points on the same structures for 1099 steps of smaller fragments without spin. Its barriers differed from our DFT code's by a mean 0.004 eV (0.6% of their mean size), and by at most 0.03."], "outcome": "On the lowest proposed path DFT found no saddle, and its start relaxed straight to the products. The top is no stationary point: DFT relaxed it with its reacting coordinates held where PET-MAD's path was highest, and with springs on any other bond within the adsorbate that was about to part. Its distances from the slab were held too, as a first relaxation slid away from that point or was otherwise unsound.", "in_rev-vdW-DF2": {"apart": {"H*": "H to 1 Co and 1 Si", "SiH3SiH2SiH2*": "Si to 1 Co and 1 Si (×3); H to 1 Co (×3)"}, "along_the_path": {"top": {"eV_against_the_top_on_the_structures_mesh": 0.0, "parting_Si8–H10_Å": 1.52, "bonded": "no bond to the slab"}, "after": {"eV_against_the_top_on_the_structures_mesh": -1.73, "parting_Si8–H10_Å": 2.75, "bonded": "Si to 1 Co and 1 Si (×2); H to 1 Co and 1 Si (×2)"}}, "at_the_top": {"bonds_to_the_slab_Å": "none, and the nearest contact is 2.28 Å", "own_bonds_Å": {"Si1–H2": 1.5, "Si1–H3": 1.49, "Si1–H4": 1.49, "Si1–Si5": 2.35, "Si5–H6": 1.5, "Si5–H7": 1.5, "Si5–Si8": 2.36, "Si8–H9": 1.5, "Si8–H10": 1.52, "Si8–H11": 1.49}, "bader_charge_e": -0.0, "bader_charges_e": {"Si1": 1.94, "Si5": 1.3, "Si8": 1.88}, "work_function_eV": {"clean": 5.09, "with_it": 4.68}, "largest_move_of_a_slab_atom_Å": 0.16, "wavenumbers_cm-1": "33i 32 37 43 50 63 95 114 173 319 374 406 427 440 543 574 649 672 812 841 882 887 895 902 910 1898 2092 2135 2142 2148 2153 2158 2185", "structure_Å": "Si1 0.00 0.00 3.57; H2 0.23 0.90 2.39; H3 -0.05 -1.40 3.07; H4 -1.31 0.35 4.19; Si5 1.84 0.31 4.99; H6 1.74 -0.52 6.24; H7 1.94 1.75 5.38; Si8 3.75 -0.34 3.77; H9 3.92 -1.83 3.84; H10 3.58 -0.01 2.29; H11 5.00 0.32 4.24"}}, "notes": ["Si3H8* has no energy, as it relaxed to SiH3SiHSiH2* + 2 H*.", "Past the top further bonds part, to give SiH3SiHSiH2* + 2 H*, so the path doesn't end at the equation's products, and any backward rate follows only from detailed balance."], "doubts": ["Some of these results are doubtful; see the notes after them."], "notes_on_the_results": {"doubts": ["SiH3SiH2SiH2* is 0.46 eV higher in rev-vdW-DF2 in the lowest pose found with no bond past the usual limit.", "On PET-MAD the molecule broke as it landed in 109 of 112 tries, so it probably also has a faster way to split than this one."]}, "run_times": ["a search for a fragment's poses with the learned potential PET-MAD (101 atoms): 1,383 s on 16 vCPUs (AMD EPYC).", "a search for a step's saddles with the learned potential PET-MAD (101 atoms): 2,396 s on 16 vCPUs (AMD EPYC).", "rev-vdW-DF2 search for a saddle and its ends in our DFT code, with the learned potential PET-MAD choosing the steps (101 atoms): 1,120 s on 16 vCPUs (AMD EPYC).", "rev-vdW-DF2 relaxation of a slab in our DFT code (90 atoms): 25 s on 16 vCPUs (AMD EPYC).", "rev-vdW-DF2 single point on a slab in our DFT code, with a search for lower electronic states, 3 runs (90 to 101 atoms): 54 to 509 s each on 16 vCPUs (Intel Xeon).", "r²SCAN+rVV10 single point on a slab in our DFT code, with a search for lower electronic states, 2 runs (90 to 101 atoms): 262 to 292 s each on 16 vCPUs (Intel Xeon).", "optB88-vdW single point on a slab in our DFT code, with a search for lower electronic states, 2 runs (90 to 101 atoms): 86 to 132 s each on 16 vCPUs (AMD EPYC, Intel Xeon).", "RPBE single point on a slab in our DFT code, with a search for lower electronic states, 2 runs (90 to 101 atoms): 60 to 65 s each on 16 vCPUs (AMD EPYC, Intel Xeon).", "searches for saddles and their ends with a learned potential, and not DFT (101 atoms): 34 s on one shared H100.", "rev-vdW-DF2 relaxation of a held top in our DFT code, with the learned potential PET-MAD choosing the steps (101 atoms): 413 s on 16 vCPUs (Intel Xeon).", "rev-vdW-DF2 force constants of an adsorbate by finite differences in our DFT code, 2 runs (101 atoms): 1,266 to 1,711 s each on 16 vCPUs (Intel Xeon)."]}